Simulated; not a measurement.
{"title": "Co-reactant's ligand exchange, on α-cristobalite SiO₂(101) with 4.9 single silanols per nm²: first Pd(hfac)₂ binds at O–H and loses hfac as Hhfac; and in this step HCOOH replaces the grafted group's hfac with O₂CH, releasing Hhfac", "sort": "co-reactant's ligand exchange", "process": "Steps of this sort occur in a co-reactant's half-cycle of atomic layer deposition. These molecules and this surface are one of many combinations that were calculated for comparison, and need not be a working process.", "equation": "O–Pd(hfac)* + HCOOH → O–Pd(O₂CH)* + Hhfac", "notation": "A star marks what is bound to the surface. The atoms before a grafted atom count the surface's hydrogens that its ligands have taken, and it may be bonded to more. hfac is hexafluoroacetylacetonato.", "surface": "α-cristobalite SiO₂(101) with 4.9 single silanols per nm², carrying the product of O–H* + Pd(hfac)₂ → O–Pd(hfac)* + Hhfac. Its Pd atom is bonded to one O and one OH of the face's own", "molecules": ["Pd(hfac)₂, bis(hexafluoroacetylacetonato)palladium", "HCOOH, formic acid", "Hhfac, hexafluoroacetylacetone (enol)"], "series": [{"series": "on α-cristobalite SiO₂(101) with 4.9 single silanols per nm²: first M(hfac)₂ binds at O–H and loses hfac as Hhfac; and in this step HCOOH replaces the grafted group's hfac with O₂CH, releasing Hhfac", "what_changes": "the central atom M", "here": "Pd"}, {"series": "on α-cristobalite SiO₂(101) with 4.9 single silanols per nm²: first PdL₂ binds at O–H and loses L as HL; and in this step HCOOH replaces the grafted group's L with O₂CH, releasing HL", "what_changes": "the ligand L", "here": "hfac"}, {"series": "on α-cristobalite SiO₂(101) with 4.9 single silanols per nm²: first Pd(hfac)₂ binds at O–H and loses hfac as Hhfac; and in this step HY replaces the grafted group's hfac with Y, releasing Hhfac", "what_changes": "the molecule HY", "here": "HCOOH"}], "method": {"slab": "The slab was cut from the bulk crystal, with two sheets of tetrahedra. Its lowest layers are held at the bulk's places, and their cut bonds are capped with H. Its top was annealed with the learned potential PET-MAD-S 1.6, and r²SCAN+rVV10 then chose among several forms. The cell has r²SCAN+rVV10's own lattice constants. For this record DFT relaxed all but the 40 held atoms of the slab's 126 (PdSi₃₂C₅H₁₆O₆₆F₆), in a periodic cell of 12.86 by 12.86 Å at 99° (1.63 nm²) that is 27.5 Å high. Any DFT that went into making the slab beforehand, as for its lattice constants, was done in our DFT code, another plane-wave PAW code.", "dft": "Plane-wave PAW DFT in VASP 6.6.1, with a cutoff of 500 eV, the Γ point alone, Gaussian smearing of 0.01 eV and a dipole correction. Each gas is one molecule in a box, at the same cutoff. The PAW datasets are VASP's C_GW_new, F_GW_new, H_GW, O_GW_new, Pd_sv_GW and Si, whose projectors are applied in real space on slabs. Structures were converged on r²SCAN+rVV10's own forces, to 0.03 eV/Å unless a doubt says otherwise, by our optimiser, in which a learned potential only chooses the next point. Each energy is then a single point from a fresh start, with its total moment held at a whole number. Where a closed shell on a slab had orbitals that polarise easily, or a narrow gap, a start with opposed moments was tried too, and a triplet if that won, if the gap was narrow or, in r²SCAN+rVV10, if one atom had filled and empty levels close together. A molecule with a small gap was tried at other total moments. Other methods began from r²SCAN+rVV10's moments, and on a slab kept an open shell's total. The lowest state is given, and that search can miss a lower one. The values in HSE06-D3(BJ), rev-vdW-DF2 and RPBE are such single points on r²SCAN+rVV10's structures, and not those methods' own minima or saddles. RPBE has no dispersion term, so can put a state that dispersion binds, as it does a large adsorbed molecule, far too high. Short launches in RPBE start each run, seed its spins, and print the charges of r²SCAN+rVV10's orbitals, which they then hold still. Their energies and forces, of which VASP can warn, aren't used.", "search": "Paths were searched with the potential PET-MAD (PET-MAD-S 1.6, learned from r²SCAN without spin), with D3(BJ) added. From 4 choices of reacting atoms it relaxed 288 poses with the bonds half made, tried to climb from 42 of them to saddles, and drove the bonds from 20 other starts, and found 19 paths, repeats included. The choices were of these sorts: at the grafted Pd, with the molecule's hydrogen going straight to the hfac; at the grafted Pd, with the acid's other oxygen binding. A second learned potential made 185 further searches for saddles and relaxed 200 poses of the adsorbed gas. The path that is given began as the second potential's proposal. 4 of the lowest paths were then tried in DFT. The record gives one that runs downhill from the gas if there is one, and otherwise the lowest, preferring those without side reactions. Each saddle has a negative curvature in DFT, and was followed down on both sides. A lower path, or another reaction altogether, may exist. Any barrier between the gas and the path's start wasn't searched for in DFT.", "zero_point_terms": "They are harmonic, from the vibrations of 12 atoms at and around the reacting bonds, with all the others held. Each is for r²SCAN+rVV10's own states, and needn't suit a method whose value is between others. None is given for a value whose free molecule isn't wholly among those atoms. DFT's are from central differences of 0.03 Å, which soften the turning of an X–H, so that a free H₂'s or HF's reads up to about 200i cm⁻¹. "}, "known_errors": ["This sort of step missed our check against measurements. Against 4 measured apparent activation energies, of silanes with silica's OH and of water with Al–CH₃, with zero-point terms added, r²SCAN+rVV10 was off by 0.27 eV on average (31% of their mean size), and too low in 2. On the same structures the error was 0.26 eV (30%) in HSE06-D3(BJ), 0.28 eV (33%) in rev-vdW-DF2, 0.48 eV (56%) in RPBE. Of 5 differences over 0.3 eV between those cases, r²SCAN+rVV10 had the right sign in 3, and was off by 0.45 eV (55%) on average. One reference was measured in supercritical CO₂, and one is our slope through two measured rates. No barrier of a metal precursor, or on a nitride, was checked. As a rough test of energies, one molecule's ligand exchanges in r²SCAN+rVV10 released this share of a whole cycle's measured heat, which includes the film's condensation: 72% for Al₂O₃. These checks, and any counts of repeated searches, are from calculations in our DFT code, another code. On our DFT code's structures for 81 cases, VASP's barriers and energies differed from that code's by a mean 0.016 eV in r²SCAN+rVV10 (1.4% of their mean size), by 0.009 eV or less in HSE06-D3(BJ) and RPBE (under 1%), and by 0.031 eV in rev-vdW-DF2 (3%). In the 38 quickest of 64 cases that were repeated whole, r²SCAN+rVV10's values differed by a median 0.013 eV (1%). But three of those searches ended with another path or site, and had values up to fourfold, or 1.5 eV, apart.", "In 97 random steps of this kind, searched with one potential, a second search with twice the tries found a path more than 0.1 eV lower, or one with no barrier, in 16, where barriers averaged 0.9 eV. Three slower ones hadn't ended, and neither search can find a mechanism that wasn't among its routes.", "In our DFT code, a finer k-mesh moved barriers and reaction energies by under 0.01 eV on average (under 1%), and by 0.17 eV at most.", "Energies are electronic ones, extrapolated to no smearing, with no zero-point, thermal or entropy terms and no spin–orbit coupling. They hold for this slab and coverage, and the slab's size wasn't varied for this case."], "doubts": ["Some of these results are doubtful; see the notes after them."], "reacting_bonds": {"site_and_mechanism": "at the grafted Pd, with the molecule's hydrogen going straight to the hfac", "bonds_to_form": ["H130–O118", "Pd112–O127"], "bonds_to_break": ["O127–H130"], "bonds_free_to_break_or_stay": ["Pd112–O118", "Pd112–O125"]}, "outcome": "One saddle was found on the path. The path's largest rise is from the adsorbed complex to the products apart.", "values": [{"quantity": "barrier", "definition": "The energy of the saddle less that of the adsorbed complex. The path itself starts 0.47 eV above the latter, and no barrier between those two was calculated.", "eV": {"r²SCAN+rVV10": 1.5, "HSE06-D3(BJ)": 1.46, "rev-vdW-DF2": 1.5, "RPBE": 1.35}, "agreement": "The slab's 3 methods with dispersion span 0.04 eV, or 3% of r²SCAN+rVV10's value.", "zero_point_term_to_add_eV": {"r²SCAN+rVV10": -0.02}}, {"quantity": "saddle's energy from the gas", "definition": "The energy of the saddle less that of the reactants apart. It's negative where the saddle lies below the gas's level.", "eV": {"r²SCAN+rVV10": 0.51, "HSE06-D3(BJ)": 0.51, "rev-vdW-DF2": 0.61, "RPBE": 1.03}, "agreement": "The slab's 3 methods with dispersion agree on the sign, and span 0.10 eV, or 20% of r²SCAN+rVV10's value. RPBE, without dispersion, has the same sign as r²SCAN+rVV10."}, {"quantity": "reverse barrier", "definition": "The energy of the saddle less that of the path's end.", "eV": {"r²SCAN+rVV10": 0.31, "HSE06-D3(BJ)": 0.28, "rev-vdW-DF2": 0.33, "RPBE": 0.14}, "agreement": "The slab's 3 methods with dispersion span 0.05 eV, or 16% of r²SCAN+rVV10's value.", "zero_point_term_to_add_eV": {"r²SCAN+rVV10": 0.04}}, {"quantity": "largest rise", "definition": "Each method's own largest rise from one state to a later one, between the reactants and the products, among the states that it calculated. In r²SCAN+rVV10 it's from the adsorbed complex to the products apart.", "eV": {"r²SCAN+rVV10": 2.37, "HSE06-D3(BJ)": 2.33, "rev-vdW-DF2": 2.25, "RPBE": 1.57}, "agreement": "The slab's 3 methods with dispersion span 0.12 eV, or 5% of r²SCAN+rVV10's value."}, {"quantity": "adsorption energy", "definition": "The energy of the adsorbed complex less that of the reactants apart. It's negative where the gas binds, before it reacts. Only places near the reacting sites were searched.", "eV": {"r²SCAN+rVV10": -0.99, "HSE06-D3(BJ)": -0.95, "rev-vdW-DF2": -0.89, "RPBE": -0.32}, "agreement": "The slab's 3 methods with dispersion agree on the sign, and span 0.10 eV, or 10% of r²SCAN+rVV10's value. RPBE, without dispersion, has the same sign as r²SCAN+rVV10."}, {"quantity": "reaction energy", "definition": "The energy of the products apart less that of the reactants apart. It's negative where the step releases energy. The surface after was relaxed from this path's end, and may not be in its lowest form.", "eV": {"r²SCAN+rVV10": 1.38, "HSE06-D3(BJ)": 1.39, "rev-vdW-DF2": 1.36, "RPBE": 1.25}, "agreement": "The slab's 3 methods with dispersion agree on the sign, and span 0.03 eV, or 2% of r²SCAN+rVV10's value. RPBE, without dispersion, has the same sign as r²SCAN+rVV10."}, {"quantity": "reaction energy to the lowest product found", "definition": "The same equation's energy, to the lowest product of a separate search over sites and conformers, which a learned potential proposed and DFT relaxed. No path to that product was calculated. This case's series take this value. Its route or site, before it relaxed: at the grafted Pd, with the acid's other oxygen binding. In it Pd112 is bonded to O98, O129, O127, O105 and C128; O127 is bonded to C128 and Pd112; O129 is bonded to C128 and Pd112.", "eV": {"r²SCAN+rVV10": 1.0, "HSE06-D3(BJ)": 0.91, "rev-vdW-DF2": 0.91, "RPBE": 0.42}, "agreement": "The slab's 3 methods with dispersion agree on the sign, and span 0.09 eV, or 9% of r²SCAN+rVV10's value. RPBE, without dispersion, has the same sign as r²SCAN+rVV10."}, {"quantity": "reaction energy before anything leaves", "definition": "The energy of the path's end less that of the reactants apart.", "eV": {"r²SCAN+rVV10": 0.2, "HSE06-D3(BJ)": 0.23, "rev-vdW-DF2": 0.27, "RPBE": 0.89}, "agreement": "The slab's 3 methods with dispersion agree on the sign, and span 0.07 eV, or 35% of r²SCAN+rVV10's value. RPBE, without dispersion, has the same sign as r²SCAN+rVV10."}, {"quantity": "desorption energy of what leaves", "definition": "The energy of the products apart less that of the path's end. It includes the surface's relaxation afterwards, and no barrier to it was searched for.", "eV": {"r²SCAN+rVV10": 1.18, "HSE06-D3(BJ)": 1.15, "rev-vdW-DF2": 1.09, "RPBE": 0.36}, "agreement": "The slab's 3 methods with dispersion agree on the sign, and span 0.09 eV, or 8% of r²SCAN+rVV10's value. RPBE, without dispersion, has the same sign as r²SCAN+rVV10."}], "notes": ["Where two minima follow each other on the path, the saddle between them wasn't located. They can differ in conformation or in bonding.", "No rate is given, since the barrier or the vibrations that were calculated don't support one.", "HSE06-D3(BJ)'s exact exchange is on VASP's coarser grid (PRECFOCK = Fast). "], "states": {"about": "All of these are r²SCAN+rVV10's, unless a key names another method. An atom's number is its place in the cell, and a bonded neighbour is any atom within about 1.3 times the sum of the covalent radii, which at a saddle can be a mere contact. Energies count from the surface before the step, with any arriving gas far away. An imaginary wavenumber is from DFT's curvature along a direction that the optimiser's model gave, so its size is roughly a lower limit. Stiff vibrations are the harmonic ones above 1300 cm⁻¹, of the atoms around the reacting bonds alone. A slab's gap and edges are those of the whole thin slab at its k-points, surface states and underside included, so they aren't the material's own. Where a molecule has no bound empty level, its LUMO is a state of its box. The dipole is the whole cell's, and is positive where its positive end is on top. Bader's charges are from VASP's smooth valence density, in basins that critic2 found, and in tests lay up to 0.23 e from those of our DFT code (about 6% of Si's, and 10% of H's). Bader's charges are left out where their basins were doubtful, and on a slab with covalent bonds between like atoms, where their signs can mislead. Hirshfeld's are on another scale, and are usually several times smaller. ", "in_order": [{"state": "the surface before the step", "is": "a minimum", "lengths_Å": {"Pd112–O118": 1.96, "Pd112–O125": 1.98}, "stiff_vibrations_per_cm": [1467, 1579, 3722], "bonded_neighbours_Å": {"Pd112": "O118 1.96, O125 1.98, O98 1.99, O105 2.12", "O118": "C117 1.26, Pd112 1.96", "O125": "C120 1.27, Pd112 1.98"}, "hirshfeld_charges_e": {"O118": -0.17, "O125": -0.2}, "gap_eV": {"r²SCAN+rVV10": 2.63, "HSE06-D3(BJ)": 4.0}, "band_edges_from_the_vacuum_eV": {"r²SCAN+rVV10": {"highest_filled": -6.66, "lowest_empty": -4.02}, "HSE06-D3(BJ)": {"highest_filled": -7.54, "lowest_empty": -3.54}}, "dipole_e_Å": 0.04}, {"state": "the arriving gas", "is": "a molecule of CH₂O₂", "lengths_Å": {"O127–H130": 0.97}, "stiff_vibrations_per_cm": [1557, 3029, 3675], "bonded_neighbours_Å": {"O127": "H130 0.97, C128 1.34", "H130": "O127 0.97"}, "bader_charges_e": {"O127": -1.19, "H130": 0.64}, "hirshfeld_charges_e": {"O127": -0.17, "H130": 0.18}, "homo_lumo_gap_eV": {"r²SCAN+rVV10": 6.05, "HSE06-D3(BJ)": 7.46}}, {"state": "the adsorbed complex", "is": "a minimum off the path, the lowest that was found with the gas whole, which may lie at another site", "energy_eV": -0.99, "lengths_Å": {"O127–H130": 1.04, "H130–O98": 1.5, "O129–H104": 1.71}, "stiff_vibrations_per_cm": [1335, 1439, 1465, 1542, 1582, 2446, 3032, 3725], "bonded_neighbours_Å": {"O98": "Si74 1.62, Pd112 2.02", "H104": "O100 0.98", "O127": "H130 1.04, C128 1.29", "O129": "C128 1.23", "H130": "O127 1.04"}, "hirshfeld_charges_e": {"O98": -0.34, "H104": 0.12, "O127": -0.16, "O129": -0.19, "H130": 0.1}, "gap_eV": {"r²SCAN+rVV10": 2.66, "HSE06-D3(BJ)": 4.11}, "dipole_e_Å": 0.21}, {"state": "the path's start", "is": "a minimum", "energy_eV": -0.52, "lengths_Å": {"H130–O118": 3.98, "Pd112–O127": 4.53, "O127–H130": 0.97, "Pd112–O118": 1.97, "Pd112–O125": 1.98}}, {"state": "intermediate 1", "is": "a minimum", "energy_eV": -0.79, "lengths_Å": {"H130–O118": 2.93, "Pd112–O127": 3.22, "O127–H130": 1.02, "Pd112–O118": 1.96, "Pd112–O125": 1.98}}, {"state": "the saddle", "is": "a saddle", "energy_eV": 0.51, "lengths_Å": {"H130–O118": 1.97, "Pd112–O127": 2.14, "O127–H130": 0.98, "Pd112–O118": 2.65, "Pd112–O125": 1.98}, "angles_deg": {"O127–H130–O118": 120, "Pd112–O118–H130": 66, "H130–O127–Pd112": 104, "O118–Pd112–O127": 65, "O125–Pd112–O127": 98}, "stiff_vibrations_per_cm": [1478, 1528, 1650, 3065, 3510, 3734], "bonded_neighbours_Å": {"Pd112": "O98 1.98, O125 1.98, O105 2.12, O127 2.14", "O118": "C117 1.24", "O125": "C120 1.28, Pd112 1.98", "O127": "H130 0.98, C128 1.38, Pd112 2.14", "H130": "O127 0.98"}, "hirshfeld_charges_e": {"O118": -0.23, "O125": -0.22, "O127": -0.13, "H130": 0.17}, "gap_eV": {"r²SCAN+rVV10": 1.78, "HSE06-D3(BJ)": 3.35}, "dipole_e_Å": 0.17}, {"state": "intermediate 2", "is": "a minimum", "energy_eV": 0.17, "lengths_Å": {"H130–O118": 1.06, "Pd112–O127": 1.98, "O127–H130": 1.4, "Pd112–O118": 3.67, "Pd112–O125": 2.01}}, {"state": "the path's end", "is": "a minimum", "energy_eV": 0.2, "lengths_Å": {"H130–O118": 1.08, "Pd112–O127": 1.98, "O127–H130": 1.34, "Pd112–O118": 3.68, "Pd112–O125": 2.01}, "stiff_vibrations_per_cm": [1322, 1454, 1524, 1627, 1896, 3043, 3704], "bonded_neighbours_Å": {"Pd112": "O98 1.96, O127 1.98, O125 2.01, O105 2.17", "O118": "H130 1.08, C117 1.28", "O125": "C120 1.25, Pd112 2.01", "O127": "C128 1.34, Pd112 1.98", "H130": "O118 1.08"}, "bader_charges_e": {"Pd112": 1.01, "O118": -1.22, "O125": -1.15, "O127": -1.12, "H130": 0.69}, "hirshfeld_charges_e": {"O118": -0.13, "O125": -0.21, "O127": -0.18, "H130": 0.1}, "gap_eV": {"r²SCAN+rVV10": 2.29, "HSE06-D3(BJ)": 3.74}, "dipole_e_Å": 0.15}, {"state": "the surface after the step", "is": "a minimum", "lengths_Å": {"Pd112–O127": 1.95}, "stiff_vibrations_per_cm": [1478, 2993, 3792], "bonded_neighbours_Å": {"Pd112": "O127 1.95, O98 2.00, O105 2.16, O97 2.23", "O127": "C128 1.31, Pd112 1.95"}, "bader_charges_e": {"Pd112": 0.92, "O127": -1.05}, "hirshfeld_charges_e": {"O127": -0.21}, "gap_eV": {"r²SCAN+rVV10": 2.2, "HSE06-D3(BJ)": 3.73}, "band_edges_from_the_vacuum_eV": {"r²SCAN+rVV10": {"highest_filled": -6.58, "lowest_empty": -4.39}, "HSE06-D3(BJ)": {"highest_filled": -7.52, "lowest_empty": -3.79}}, "dipole_e_Å": -0.05, "other_bonds_since_the_reactants": "O97–Pd112 formed"}, {"state": "the leaving gas", "is": "a molecule of C₅H₂O₂F₆", "lengths_Å": {"H130–O118": 1.02}, "stiff_vibrations_per_cm": [1382, 1550, 1649, 2763], "bonded_neighbours_Å": {"O118": "H130 1.02, C117 1.30", "O125": "C120 1.24", "H130": "O118 1.02"}, "hirshfeld_charges_e": {"O118": -0.14, "O125": -0.19, "H130": 0.13}, "homo_lumo_gap_eV": {"r²SCAN+rVV10": 3.69, "HSE06-D3(BJ)": 4.59}}]}, "structures": {"about": "Positions in Å of the reacting groups and the atoms that hold them, with the vacuum along +z. The slab is periodic in its plane, so two bonded atoms may be printed a cell apart. The minima and saddles are r²SCAN+rVV10's.", "the path's start": "O98 1.66 11.42 13.78; O105 4.70 11.81 14.25; Pd112 3.09 10.59 14.89; F113 -0.18 7.61 15.73; C114 0.87 7.39 16.52; F115 1.24 6.11 16.38; F116 0.47 7.56 17.79; C117 2.03 8.34 16.21; O118 1.72 9.30 15.45; C119 3.25 8.04 16.81; C120 4.39 8.82 16.70; C121 5.68 8.40 17.42; F122 6.66 8.19 16.53; F123 6.08 9.37 18.25; F124 5.52 7.28 18.14; O125 4.54 9.89 16.04; H126 3.31 7.14 17.41; O127 -0.89 10.37 17.02; C128 -1.67 9.96 16.03; O129 -2.73 9.41 16.19; H130 -1.35 10.14 17.85; H131 -1.21 10.17 15.05", "the saddle": "O98 1.55 11.53 13.70; O105 4.65 11.66 14.18; Pd112 2.86 10.94 15.07; F113 1.39 5.92 16.20; C114 2.70 6.19 16.00; F115 3.02 5.73 14.77; F116 3.39 5.47 16.89; C117 2.94 7.72 16.09; O118 2.16 8.41 15.42; C119 4.02 8.13 16.91; C120 4.50 9.41 17.03; C121 5.73 9.64 17.92; F122 6.75 10.08 17.16; F123 5.48 10.57 18.84; F124 6.14 8.53 18.55; O125 4.15 10.52 16.50; H126 4.54 7.36 17.46; O127 1.06 10.63 16.17; C128 0.05 11.54 15.87; O129 -1.05 11.22 15.56; H130 0.79 9.71 15.96; H131 0.44 12.56 16.00", "the path's end": "O98 1.56 11.50 13.64; O105 4.57 11.62 14.22; Pd112 2.78 10.56 14.85; F113 1.96 4.81 17.21; C114 2.93 5.14 16.35; F115 2.62 4.61 15.16; F116 4.07 4.59 16.77; C117 3.00 6.67 16.22; O118 1.89 7.10 15.74; C119 4.17 7.29 16.59; C120 4.60 8.63 16.50; C121 6.04 8.88 17.02; F122 6.60 9.91 16.37; F123 6.01 9.19 18.33; F124 6.85 7.82 16.86; O125 4.07 9.70 16.13; H126 4.93 6.62 16.96; O127 1.28 9.43 15.49; C128 -0.03 9.58 15.28; O129 -0.80 8.66 15.40; H130 1.69 8.16 15.65; H131 -0.31 10.61 15.01"}, "notes_on_the_results": {"doubts": ["The path's start lies 0.47 eV above the adsorbed complex. No path up to it was converged, so a higher saddle may lie there. Or a much easier way may start from that complex."]}, "run_times": ["search for the lowest product with the learned potential PET-MAD and D3(BJ), 2 runs (131 to 141 atoms): 642 to 912 s each on 16 vCPUs (AMD EPYC).", "first guesses at the step's saddles with the learned potential PET-MAD and D3(BJ), 2 runs (131 to 141 atoms): 388 to 568 s each on 16 vCPUs (AMD EPYC).", "relaxations with a learned potential, and not DFT, 3 runs (116 to 131 atoms): 48 to 66 s each on one shared H100.", "checks of the proposed structures with the learned potential PET-MAD and D3(BJ), 3 runs (131 to 141 atoms): 106 to 1,326 s each on 8 vCPUs (AMD EPYC, Intel Xeon).", "r²SCAN+rVV10 relaxation in VASP, with the learned potential PET-MAD choosing the steps (112 atoms): 765 s on 16 vCPUs (AMD EPYC).", "r²SCAN+rVV10 single point in VASP, after a rough start in RPBE, 21 runs (112 to 131 atoms): 283 to 2,248 s each on 32 vCPUs (AMD EPYC, Intel Xeon).", "r²SCAN+rVV10 relaxation of a molecule in VASP, with the learned potential PET-MAD choosing the steps, 7 runs (5 to 29 atoms): 194 to 4,992 s each on 8 vCPUs (AMD EPYC, Intel Xeon).", "r²SCAN+rVV10 single point of a molecule in VASP, after a rough start in RPBE, 4 runs (5 to 29 atoms): 129 to 1,504 s each on 8 vCPUs (AMD EPYC, Intel Xeon).", "r²SCAN+rVV10 relaxation in VASP, with the learned potential PET-MAD choosing the steps, 15 runs (116 to 131 atoms): 321 to 1,852 s each on 32 vCPUs (AMD EPYC, Intel Xeon).", "search for the step's paths with the learned potential PET-MAD and D3(BJ) (131 atoms): 7,164 s on 16 vCPUs (AMD EPYC).", "searches for saddles and their ends with a learned potential, and not DFT, 3 runs (131 atoms): 23 to 185 s each on one shared H100.", "turning groups about their bonds, with no energies: 3 s on 4 vCPUs (Intel Xeon).", "r²SCAN+rVV10 search for saddles and their ends in VASP, with the learned potential PET-MAD choosing the steps (131 atoms): 46,156 s on 32 vCPUs (AMD EPYC).", "rev-vdW-DF2 single point in VASP, after a rough start in RPBE, 6 runs (116 to 131 atoms): 712 to 978 s each on 16 vCPUs (AMD EPYC, Intel Xeon).", "RPBE single point in VASP, after a rough start in RPBE, 6 runs (116 to 131 atoms): 457 to 840 s each on 16 vCPUs (AMD EPYC, Intel Xeon).", "HSE06-D3(BJ) single point in VASP, after a rough start in RPBE, 6 runs (116 to 131 atoms): 1,637 to 2,702 s each on 32 vCPUs (AMD EPYC, Intel Xeon).", "rev-vdW-DF2 single point of a molecule in VASP, after a rough start in RPBE, 2 runs (5 to 15 atoms): 52 to 318 s each on 8 vCPUs (AMD EPYC).", "RPBE single point of a molecule in VASP, after a rough start in RPBE, 2 runs (5 to 15 atoms): 28 to 202 s each on 8 vCPUs (AMD EPYC).", "HSE06-D3(BJ) single point of a molecule in VASP, after a rough start in RPBE, 2 runs (5 to 15 atoms): 42 to 121 s each on 8 vCPUs (AMD EPYC).", "r²SCAN+rVV10 force constants by finite differences in VASP, 5 runs (116 to 131 atoms): 3,906 to 8,811 s each on 32 vCPUs (AMD EPYC, Intel Xeon).", "r²SCAN+rVV10 force constants by finite differences in VASP, 2 runs (5 to 15 atoms): 632 to 2,512 s each on 8 vCPUs (AMD EPYC)."]}